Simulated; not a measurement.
{"material": "amorphous Al₆₁Zr₃₉ oxide", "family": "amorphous high-κ oxides", "design": {"base": "Al", "second": "Zr", "second_percent": 39, "third": null, "third_percent": 0, "fourth": null, "fourth_percent": 0, "nitrogen": 0}, "nominal_atomic_percent": {"Al": 22.63, "O": 62.89, "Zr": 14.47}, "method": "One cell of this glass, which learned potentials quenched from the melt and DFT then relaxed. One cell's values scatter about the glass's. Springs kept the hot anions from pairing. So fast a quench leaves more disorder than a real glass has, and the composition may really crystallise or unmix. VASP then calculated the cells in r²SCAN+rVV10 at one k-point, without spin. A cell counts as relaxed if no force is over 0.15 eV/Å. A learned potential proposes how the ions follow a strain or a field, and directions in which it slides are pinned. That can leave one cell's modulus a fifth too high. The moduli are Voigt's averages, an upper bound. Neighbours are counted within 1.32 times the cation's usual distance to its three nearest anions, and their means are over the cations. The mean bond length averages each kind of bond's median. The formation energy is from the elements' crystals and molecules, whose runs had their own cutoff and k-meshes, with no correction. The electrons' responses are plain r²SCAN's. The spectrum is of independent electrons on a finer mesh, with the empty bands raised by HSE06's shift. Tauc's line is fitted where α is 30,000 to 200,000 per cm, and no gap is given where it ends well below the cells' lowest transitions. The index is at 633 nm, from ε∞ in a finite field, with that spectrum's dispersion.", "check_against_measurements": {"summary": "Against measurements on dense films and bulk glasses of oxides and oxynitrides, this method's mean error, and its root-mean-square error in a change, were: density 1% low and 5% (45 cases); Young's modulus 18% low and 21% (29 cases); index 1% high and 3% (34 cases); dielectric constant κ 3% low and 37% (76 cases); Tauc gap 13% low and 23% (31 cases, and 1 with no value). Over amorphous materials of all sorts, they were 1% high and 2% for 50 bond lengths, and 1% high and 13% for 53 coordination numbers. No formation energy or thermal conductivity was compared.", "properties": {"density": {"bar": "met", "least_change_taken_as_resolved": "12%"}, "Young's modulus": {"bar": "missed, with an error in a change of 21% (23% among films), against a bar of 11% and 64% for predicting no change", "least_change_taken_as_resolved": "26%"}, "refractive index": {"bar": "missed, with an error in a change of 4.1% among films, against a bar of 3.5% and 19% for predicting no change", "least_change_taken_as_resolved": "7%"}, "dielectric constant κ": {"bar": "missed, with an error in a change of 37% (45% among films), against a bar of 15% and 90% for predicting no change", "least_change_taken_as_resolved": "57%"}, "Tauc gap": {"bar": "missed, with an error in a change of 23%, against a bar of 9% and 39% for predicting no change", "least_change_taken_as_resolved": "26%"}, "mean bond length": {"bar": "missed, with an error in a change of 2.7% among films, against a bar of 2% and 22% for predicting no change", "least_change_taken_as_resolved": "4%"}, "mean coordination number": {"bar": "missed, with an error in a change of 13% (15% among films), against a bar of 10% and 69% for predicting no change", "least_change_taken_as_resolved": "17%"}}}, "known_limit": "In the comparison with measurements, five of nine films with much La or Zr had a calculated κ of 1.6 to 1.8 times the measured one, though two of LaLuO₃ had a third too little. So a rise in κ that comes from adding either may not be real.", "atoms_in_the_cell": {"Al": 22, "O": 61, "Zr": 14}, "density_g_per_cm3": 4.302, "youngs_modulus_gpa": 153.501, "mean_coordination": 5.444, "mean_bond_length_angstrom": 1.963, "formation_energy_ev_per_atom": -3.411, "bulk_modulus_gpa": 132.051, "shear_modulus_gpa": 58.756, "failures": [], "structure_from_the_learned_potential": {"cubic_cell_side_angstrom": 10.336, "positions_angstrom": {"Al": [[9.619, 5.606, 8.818], [1.7, 5.476, 6.525], [2.721, 6.784, 0.715], [7.136, 7.475, 8.275], [4.259, 2.543, 7.341], [6.821, 0.614, 3.691], [7.754, 5.999, 3.575], [1.286, 3.611, 4.424], [3.755, 1.435, 4.934], [3.217, 5.833, 3.262], [9.02, 6.766, 6.402], [1.867, 3.996, 9.156], [5.083, 3.193, 0.75], [1.614, 0.222, 3.782], [10.194, 7.451, 0.873], [9.137, 9.175, 8.909], [1.465, 2.05, 6.782], [4.189, 8.81, 4.069], [1.535, 9.642, 9.834], [4.313, 8.945, 8.664], [6.572, 9.308, 6.433], [9.257, 3.073, 2.957]], "O": [[9.519, 5.962, 0.258], [7.287, 3.254, 5.747], [1.036, 8.993, 4.49], [5.358, 10.116, 7.593], [4.685, 2.788, 5.65], [3.666, 7.157, 4.382], [9.935, 8.14, 2.453], [2.216, 1.995, 4.118], [0.425, 0.788, 6.066], [9.177, 2.21, 1.335], [5.693, 4.425, 9.967], [0.918, 5.235, 8.213], [5.807, 5.142, 7.275], [5.833, 2.341, 8.128], [7.388, 9.966, 2.384], [3.065, 1.333, 6.769], [6.324, 5.573, 4.523], [2.931, 8.724, 7.536], [0.438, 9.552, 8.372], [0.101, 0.776, 3.006], [7.118, 6.716, 2.083], [1.432, 7.985, 0.182], [6.791, 6.705, 9.858], [5.635, 9.434, 10.162], [9.158, 8.707, 0.229], [3.24, 10.106, 9.786], [4.225, 6.448, 1.803], [9.874, 3.125, 4.74], [7.421, 0.138, 5.355], [8.498, 4.033, 9.46], [5.337, 7.558, 7.86], [0.549, 7.163, 6.269], [2.495, 0.219, 2.18], [0.95, 2.449, 8.363], [4.026, 7.498, 9.928], [9.028, 6.596, 4.599], [5.502, 8.625, 5.193], [2.774, 5.311, 10.076], [3.165, 10.062, 4.745], [7.585, 9.312, 8.061], [1.797, 6.505, 2.29], [0.718, 3.609, 2.731], [0.928, 3.37, 0.178], [8.516, 2.002, 7.705], [6.162, 3.815, 1.996], [0.649, 0.641, 0.289], [8.785, 5.197, 7.206], [9.044, 7.345, 8.293], [7.821, 2.073, 3.648], [1.69, 3.671, 6.167], [1.641, 5.444, 4.584], [5.166, 1.287, 3.648], [8.472, 4.663, 2.665], [4.011, 4.336, 3.652], [3.514, 2.432, 1.135], [7.335, 7.486, 6.434], [5.768, 1.589, 0.389], [3.471, 3.677, 8.407], [8.495, 0.528, 9.816], [4.732, 9.07, 2.404], [3.385, 5.977, 6.907]], "Zr": [[4.407, 5.652, 8.809], [1.498, 2.125, 1.66], [4.244, 0.363, 1.169], [9.153, 10.313, 1.593], [0.568, 7.163, 3.909], [8.758, 1.771, 5.66], [7.272, 3.814, 7.63], [9.706, 2.231, 9.606], [5.639, 7.717, 1.099], [6.552, 0.671, 9.047], [5.135, 6.636, 5.897], [7.526, 5.041, 0.782], [1.406, 9.178, 6.556], [5.803, 3.558, 4.069]]}}, "structure_relaxed_by_dft": {"cubic_cell_side_angstrom": 10.319, "positions_angstrom": {"Al": [[9.603, 5.593, 8.801], [1.69, 5.478, 6.512], [2.725, 6.774, 0.714], [7.13, 7.451, 8.256], [4.249, 2.515, 7.333], [6.801, 0.596, 3.675], [7.738, 5.996, 3.572], [1.286, 3.612, 4.411], [3.744, 1.426, 4.914], [3.2, 5.825, 3.258], [9.009, 6.76, 6.389], [1.866, 3.989, 9.143], [5.081, 3.189, 0.753], [1.6, 0.22, 3.762], [10.194, 7.433, 0.881], [9.127, 9.161, 8.889], [1.454, 2.055, 6.77], [4.17, 8.795, 4.062], [1.54, 9.636, 9.813], [4.313, 8.937, 8.662], [6.554, 9.286, 6.425], [9.242, 3.058, 2.952]], "O": [[9.512, 5.949, 0.262], [7.284, 3.263, 5.724], [1.018, 8.992, 4.484], [5.344, 10.109, 7.58], [4.697, 2.743, 5.645], [3.632, 7.153, 4.379], [9.914, 8.147, 2.453], [2.209, 1.99, 4.111], [0.406, 0.796, 6.061], [9.134, 2.216, 1.326], [5.704, 4.415, 9.956], [0.919, 5.227, 8.195], [5.805, 5.143, 7.262], [5.821, 2.343, 8.115], [7.359, 9.926, 2.367], [3.043, 1.319, 6.759], [6.307, 5.569, 4.509], [2.933, 8.698, 7.539], [0.447, 9.547, 8.356], [0.094, 0.79, 2.994], [7.12, 6.706, 2.075], [1.444, 7.984, 0.189], [6.793, 6.691, 9.835], [5.633, 9.416, 10.143], [9.158, 8.681, 0.224], [3.242, 10.103, 9.77], [4.215, 6.435, 1.811], [9.858, 3.118, 4.729], [7.393, 0.132, 5.341], [8.497, 4.038, 9.43], [5.337, 7.554, 7.85], [0.555, 7.154, 6.255], [2.492, 0.213, 2.172], [0.942, 2.455, 8.348], [4.028, 7.487, 9.913], [9.01, 6.597, 4.591], [5.473, 8.612, 5.195], [2.77, 5.303, 10.058], [3.144, 10.042, 4.745], [7.575, 9.298, 8.039], [1.778, 6.498, 2.277], [0.716, 3.61, 2.719], [0.924, 3.365, 0.181], [8.476, 1.979, 7.701], [6.151, 3.797, 2.008], [0.649, 0.641, 0.293], [8.77, 5.19, 7.185], [9.038, 7.334, 8.272], [7.815, 2.044, 3.641], [1.689, 3.671, 6.154], [1.628, 5.44, 4.573], [5.142, 1.262, 3.618], [8.451, 4.65, 2.679], [3.989, 4.331, 3.675], [3.519, 2.434, 1.149], [7.323, 7.476, 6.413], [5.767, 1.588, 0.386], [3.471, 3.662, 8.395], [8.486, 0.51, 9.801], [4.714, 9.044, 2.402], [3.377, 5.971, 6.902]], "Zr": [[4.4, 5.644, 8.789], [1.508, 2.125, 1.658], [4.255, 0.365, 1.18], [9.135, 10.279, 1.589], [0.561, 7.16, 3.905], [8.745, 1.754, 5.646], [7.26, 3.808, 7.613], [9.687, 2.223, 9.594], [5.638, 7.705, 1.092], [6.552, 0.678, 9.021], [5.119, 6.625, 5.886], [7.527, 5.023, 0.782], [1.426, 9.186, 6.541], [5.795, 3.556, 4.069]]}}, "run_times": ["melt and quench on the learned potential PET-MAD-S 1.6 (with VASP's single points, to correct its pressure), 6 runs (97 atoms): 4,311 to 9,813 s each on 4 vCPUs (AMD EPYC).", "r²SCAN+rVV10 relaxation in VASP, 6 runs (97 atoms): 340 to 536 s each on 16 vCPUs (AMD EPYC).", "r²SCAN response to a field in VASP, 4 runs (97 atoms): 771 to 1,026 s each on 16 vCPUs (AMD EPYC, Intel Xeon).", "r²SCAN+rVV10 force constants in VASP, 4 runs (97 atoms): 388 to 682 s each on 16 vCPUs (AMD EPYC).", "r²SCAN+rVV10 elastic constants in VASP, 6 runs (97 atoms): 568 to 917 s each on 16 vCPUs (AMD EPYC, Intel Xeon).", "HSE06 levels in VASP, 4 runs (97 atoms): 134 to 235 s each on 16 vCPUs (AMD EPYC, Intel Xeon).", "r²SCAN optical spectrum in VASP, 4 runs (97 atoms): 372 to 843 s each on 16 vCPUs (AMD EPYC, Intel Xeon)."]}